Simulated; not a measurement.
{"property": "binding energies and charge levels of a defect pair", "host": "silicon", "formula": "Si", "space_group": "Fd-3m", "defect": "As on a site of Si next to S on a site of Si", "symbol": "As_Si–S_Si", "method": "The defects' values and the gaps are calculated by DFT, and not measured. The main ones are the hybrid HSE06's, with r²SCAN's beside them where those were obtained. The program is the DFT code, a plane-wave PAW code, at 420 eV, with one mean-value k-point in each supercell. In every functional the cell is held at r²SCAN's lattice, and the host's sites and the distances between them are r²SCAN's. At each charge r²SCAN relaxed many starts in the small cell (sites, bonds made or broken, spins and random moves), and the best of those in the main cell. HSE06 then relaxed the best few at the charges that might be stable, with further starts where a carrier might settle on one atom. In the main cell the lowest states' energies add r²SCAN's change from that k-point to a 2×2×2 mesh. Charged cells have Kumagai and Oba's correction (Phys. Rev. B 89, 195205), by our own code, with the static permittivity. Band edges are the perfect crystal's in the same functional, a hybrid's from a coarse mesh plus r²SCAN's change to a fine one, and they aren't shifted to the measured gap. As a check of the size, r²SCAN's lowest structures were relaxed again in the large cell. There is no spin–orbit coupling, dispersion term or vibrational energy. Each run's spin is collinear and fixed. Open shells with no net spin were tried only on dangling bonds in a covalent crystal, or where some moments had turned over by themselves. Holes on separate anions were mostly tried only with parallel spins, so their net spin is undecided.", "known_error": "Against 60 measured levels of pairs, most of them in Si and none a deep one in an oxide, this method's HSE06 missed by 0.09 eV on average and by at most 0.42, so close levels or spins may be in the wrong order, and 14 of the 60 came out metastable or at or beyond a band's edge. Against 18 measured binding energies HSE06 missed by 0.21 eV on average and by at most 0.74, nearly always binding too strongly. Other functionals' values weren't checked against measurements. Levels in wide-gap oxides and nitrides are probably less sure, since they move with the share of exact exchange. The large cell moved about 95% of r²SCAN's levels and bindings by 0.09 eV or less, though it tends to move a layered host's further. Searching 61 defects again, with three times the random moves, found a lower state in HSE06 for 5 of them, by 0.2 to 0.5 eV, and at 7 of 183 stable charges.", "definitions": "The two parts are nearest neighbours of their kinds of site, and an interstitial lies beside its partner or on an atom beside it. A binding energy is the separate parts' energy less the pair's, so it's positive where they attract. At a fixed charge the parts share it in the cheapest way that their counted states allow, which may leave a hole (h⁺) or an electron (e⁻) to the crystal. At a given Fermi level each has its own stable charge, and electrons come and go at that level. A neutral defect is the lowest of its neutral state and its charged ones with their carriers given to the crystal, at the band's edge or self-trapped. Each charge has the lowest sites, shape and spin that were found for it, so a level may join states on unlike sites. Levels are thermodynamic. Stable charges, structures and unlabelled values are HSE06's. A level at or just beyond an edge is of a localised state, and may lie inside the real gap, above all where HSE06's is too narrow. Another functional's values are for the same charges, from its own valence band, and may lie outside its own gap. They're left out where no such state was obtained in it, or its lowest isn't counted. A state isn't counted if a carrier has over 30% of its weight spread on the far half of the atoms, so shallow, hydrogen-like levels are missing, and such a donor or acceptor shows as charged across the gap. Nor is one in which the host breaks down at an extreme charge, by joining its anions with more holes than the parts bring or by further atoms leaving their sites, though most that have a milder charge's shape do count, as do most pairs with v_O at +2. Such states weren't searched in full. A state's energy is its cell's less the perfect cell's, with its electrons exchanged at the valence band's top and no reservoir for its atoms. Its nearest atoms are in Å from its middle. An atom's moment is the spin in its share of the cell, which can be a neighbour's dangling bond's. A small v is a vacancy.", "notes_with_values_in_HSE06_unless_they_name_another_method": [], "band_gap_eV": {"HSE06": 1.14, "r2SCAN": 0.77}, "binding_energies": {"at_fixed_charge": [{"reaction": "As_Si(+1) + S_Si(0) → As_Si–S_Si(+1)", "binding_eV": {"HSE06": 1.19, "r2SCAN": 1.03, "r2SCAN_in_the_large_cell": 1.03}}, {"reaction": "As_Si(+1) + S_Si(0) + e⁻ → As_Si–S_Si(0)", "binding_eV": {"HSE06": 1.28}}], "by_fermi_level_in_HSE06": [{"fermi_level": "the valence band's top", "reaction": "As_Si(+1) + S_Si(+2) + 2 e⁻ → As_Si–S_Si(+1)", "binding_eV": {"HSE06": -0.25}}, {"fermi_level": "mid-gap", "reaction": "As_Si(+1) + S_Si(+1) + e⁻ → As_Si–S_Si(+1)", "binding_eV": {"HSE06": 0.86}}, {"fermi_level": "the conduction band's bottom", "reaction": "As_Si(+1) + S_Si(0) + e⁻ → As_Si–S_Si(0)", "binding_eV": {"HSE06": 1.28}}], "between_neutral_defects_in_HSE06": {"binding_eV": {"HSE06": 1.28}, "with_their_carriers_in_the_crystal": ["As_Si(+1)"]}}, "stable_charges_in_HSE06": [1, 0], "charge_transition_levels": [{"transition": "(+1/0)", "above_valence_band_eV": {"HSE06": 1.06, "r2SCAN": 0.71, "r2SCAN_in_the_large_cell": 0.71}, "below_conduction_band_in_HSE06_eV": 0.08}], "parts_alone": {"As_Si": {"stable_charges_in_HSE06": [1], "charge_transition_levels": []}, "S_Si": {"stable_charges_in_HSE06": [2, 1, 0], "charge_transition_levels": [{"transition": "(+2/+1)", "above_valence_band_eV": {"HSE06": 0.54, "r2SCAN": 0.22, "r2SCAN_in_the_large_cell": 0.22}, "below_conduction_band_in_HSE06_eV": 0.61}, {"transition": "(+1/0)", "above_valence_band_eV": {"HSE06": 0.91, "r2SCAN": 0.58, "r2SCAN_in_the_large_cell": 0.57}, "below_conduction_band_in_HSE06_eV": 0.24}]}}, "states": [{"method": "HSE06, with r²SCAN's change to the finer mesh in its energy", "charge": 1, "stable_for_fermi_levels_eV": [0.0, 1.06], "net_spin_μB": 0, "structure": "One As lies on a 4-fold site of Si, with 3 Si at 2.37 Å. One S lies 0.72 Å from a 4-fold site of Si, with 3 Si at 2.27 to 2.28 Å. Those two atoms are 3.11 Å apart.", "energy_eV": {"HSE06": -4487.152}, "of_which_Kumagai_Oba_correction_eV": 0.126, "nearest_atoms": ["As -0.90 0.90 0.90", "S 0.90 -0.90 -0.90", "Si 1.94 -1.94 0.84", "Si -0.84 -1.94 -1.94", "Si 1.94 0.84 -1.94", "Si 0.41 2.29 2.30", "Si -2.30 2.30 -0.41", "Si -2.29 -0.41 2.29"]}, {"method": "HSE06, with r²SCAN's change to the finer mesh in its energy", "charge": 0, "stable_for_fermi_levels_eV": [1.06, 1.14], "net_spin_μB": 1, "structure": "One S lies 0.74 Å from a 4-fold site of Si, with 3 Si at 2.27 to 2.31 Å. One As lies on a 4-fold site of Si, with 3 Si at 2.37 Å. Those two atoms are 3.11 Å apart. Its largest moments, in μB, are 0.11 on Si and 0.11 on Si.", "energy_eV": {"HSE06": -4486.093}, "of_which_Kumagai_Oba_correction_eV": 0, "nearest_atoms": ["S 0.90 -0.90 -0.90", "As -0.90 0.90 0.90", "Si 1.92 0.85 -1.92", "Si -0.88 -1.91 -1.95", "Si 1.95 -1.91 0.89", "Si 0.41 2.30 2.30", "Si -2.30 2.30 -0.41", "Si -2.30 -0.40 2.30"]}, {"method": "HSE06, with r²SCAN's change to the finer mesh in its energy", "charge": -1, "stable_for_fermi_levels_eV": null, "net_spin_μB": 0, "structure": "One S lies 0.75 Å from a 4-fold site of Si, with 3 Si at 2.31 Å. One As lies on a 4-fold site of Si, with 3 Si at 2.37 Å. Those two atoms are 3.12 Å apart.", "energy_eV": {"HSE06": -4484.821}, "of_which_Kumagai_Oba_correction_eV": 0.05}], "search": {"charges_tried": [-3, -2, -1, 0, 1, 2, 3, 4, 5], "r2SCAN_relaxations_in_the_small_cell": 487, "r2SCAN_relaxations_in_the_main_cell": 19, "HSE06_relaxations": 4}, "host_crystal": {"lattice": "relaxed in r²SCAN", "primitive_cell_Å": ["0.0000 2.7221 -2.7221", "-2.7221 -2.7221 0.0000", "0.0000 2.7221 2.7221"], "atoms_Å": ["Si -2.0415 0.6805 -2.0416", "Si -0.6805 2.0416 2.0416"], "static_permittivity_in_r2SCAN_xx_yy_zz": [11.7, 11.7, 11.7], "supercells": {"small": {"atoms": 64, "nearest_image_Å": 10.9}, "main": {"atoms": 216, "nearest_image_Å": 16.3, "matrix": [[-3, -6, -3], [-3, 0, 3], [-3, 0, -3]], "k_point": [0.23, -0.23, -0.25]}, "large": {"atoms": 512, "nearest_image_Å": 21.8}}}, "run_times": ["search of many r²SCAN relaxations, four at a time, in the small cell, 13 runs (64 atoms): 503 to 1,205 s each on 16 vCPUs (AMD EPYC, Intel Xeon).", "r²SCAN relaxation, in the main cell, 20 runs: 70 to 444 s each on 8 vCPUs (AMD EPYC, Intel Xeon).", "HSE06 band edges, in the primitive cell (2 atoms): 7 s on 32 vCPUs (AMD EPYC).", "r²SCAN band edges, in the primitive cell, 2 runs (2 atoms): 6 to 14 s each on 32 vCPUs (AMD EPYC).", "HSE06 relaxation, in the main cell, 5 runs: 7 to 16 s each on one H100.", "r²SCAN single point, in the main cell on 2×2×2 k-points, 8 runs: 87 to 991 s each on 16 vCPUs (AMD EPYC, Intel Xeon).", "r²SCAN single point, in the main cell, 3 runs: 64 to 153 s each on 8 vCPUs (AMD EPYC).", "r²SCAN relaxation, in the large cell: 113 s on 32 vCPUs (AMD EPYC).", "r²SCAN relaxation, in the large cell, 3 runs: 9 to 15 s each on one H100."]}